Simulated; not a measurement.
{"material": "amorphous Zr₀.₈Ga₀.₂O₁.₉ on monolayer MoS₂", "family": "amorphous insulators on monolayer channels", "design": {"channel": "MoS2", "host": "Zr", "guest": "Ga", "share": 0.2, "nitrogen": 0}, "what": "one periodic stack of amorphous Zr₀.₈Ga₀.₂O₁.₉ and monolayer MoS₂, with two interfaces", "formula": "Ga8Mo12Zr32H8O80S24", "method": "A stack is periodic, with one perfect trigonal prismatic sheet of 12 formula units between the two faces of a film of the insulator. The film was melted and quenched alone by the learned potential PET-MAD, with every mass set to 25 u, and four hydrogens on each face, which extra anions balance (two H₂O in an oxide). Restraints kept it within 21 Å, the anions apart, and each hydrogen on an anion near its face. That potential, with D3's dispersion, laid the sheet on the film and set the stack's height. Then r²SCAN+rVV10 relaxed its atoms for up to about eight steps at Γ, and r²SCAN at one other k-point lined up the sheet and the film's middle by the potentials at their atoms. The insulator's edges are medians over 6 cells of the glass alone, which PET-MAD quenched and r²SCAN relaxed. They are from PBE0 with 1/ε∞ of exact exchange, in one snapshot of PET-MAD's zero-point and 300 K vibrations. The sheet is cut from the 2H crystal, as r²SCAN+rVV10 relaxes that. Its edges are the free sheet's in HSE06, each moved as spin–orbit coupling moves r²SCAN's. The code is our DFT code, but for the crystal, the spin–orbit shifts and the glass's ε∞, which are VASP's.", "check_against_measurements": {"summary": "This method failed its check, against 20 barriers for holes by photoemission on MoS₂ and WS₂ of one or more layers. A change of insulator was 1.31 eV off (root mean square), where 0.5 was allowed and predicting no change gives 1.28. The values were 1.0 eV off, and the worst, one each of TiO₂ and ZnO, 2.5 eV. Three changes of channel on silica were 0.95 eV off, against 0.57. Six conduction edges by internal photoemission were from 0.4 eV too low to 1.4 eV too high. These figures are from before hydrogen was tethered to the anions in the melt. The channel's gap, which the barrier for electrons subtracts, is unchecked, as are the density, the permittivity and the bonds.", "properties": {}}, "caveats": ["The barriers rest on the dipoles of the film's faces, which the potential and the assumed amount of hydrogen set, and the standard errors leave that out. The potential feels no long-range field, and nothing keeps a film unpolarised. So a stack's barriers are for the film's middle, between faces whose own can differ by 2 eV. An insulator that is grown on a sheet may meet it quite differently, and its screening of the sheet's gap isn't included.", "A stack has a gap if r²SCAN gives it over 0.3 eV at its one k-point. The others are averaged in, and the mean is unsound if they are the majority.", "By our own rule, a cell is partly crystallised if its cations' strongest Bragg peak is over half a perfect crystal's. Glassy ones have 0.15 to 0.4 of it, and some lie between.", "The hybrid's gaps of these glasses can miss those of real films by about 2 eV either way. Silica's is 9.9 eV against a measured 8.9 (Afanas'ev and Stesmans, 2000).", "The quick quench leaves defects in some films, such as molecules of water, or silicon with under four anions."], "against_photoemission": "This very pair wasn't compared. In the check's ZrO₂ on monolayer MoS₂, the barrier for holes is 1.51 eV below one group's measured value. In the check's ZrO₂ on multilayer MoS₂, the barrier for holes is 0.23 eV above one group's measured value. Those two groups' measurements conflict by about 1.7 eV, once the calculated change with thickness is allowed for. This design may miss by another amount.", "this_stack": {"electron_barrier_ev": 1.783, "hole_barrier_ev": 1.662, "r2scan_gap_at_one_k_point_ev": 2.125}, "mean_of_all_stacks": {"electron_barrier_ev": 1.73, "hole_barrier_ev": 1.715, "percent_with_a_gap": 100.0}, "partly_crystallised": false, "strongest_bragg_peak_of_the_cations": 0.265, "closest_pair_across_without_hydrogen": {"atoms": "S–O", "angstrom": 3.07}, "hydrogens_on_no_anion": 0, "oxygens_with_two_or_more_hydrogens": 1, "quench_ps": 14.4, "structure_from_learned_potential": {"lattice_angstrom": [[11.0, 0.0, 0.0], [-5.5, 9.526, 0.0], [0.0, 0.0, 24.458]], "sites_fractional": [["Mo", 0.1643, 0.6636, 0.0583], ["S", 0.8322, 0.3314, 0.9939], ["S", 0.8328, 0.3323, 0.1196], ["Mo", 0.3309, 0.997, 0.0584], ["S", 0.999, 0.6655, 0.9946], ["S", 0.9978, 0.6639, 0.1218], ["Mo", 0.1648, 0.1638, 0.0584], ["S", 0.8321, 0.8309, 0.9949], ["S", 0.8317, 0.8313, 0.1222], ["Mo", 0.3284, 0.4943, 0.0584], ["S", 0.9984, 0.1632, 0.9944], ["S", 0.9983, 0.1648, 0.1217], ["Mo", 0.4975, 0.8317, 0.0583], ["S", 0.165, 0.4979, 0.9944], ["S", 0.1636, 0.4966, 0.1218], ["Mo", 0.4981, 0.3311, 0.0579], ["S", 0.1643, 0.9969, 0.9948], ["S", 0.1648, 0.9977, 0.1222], ["Mo", 0.6663, 0.6634, 0.0585], ["S", 0.3307, 0.3298, 0.9946], ["S", 0.3316, 0.3302, 0.1219], ["Mo", 0.8321, 0.9974, 0.0583], ["S", 0.4977, 0.6621, 0.9964], ["S", 0.4961, 0.6632, 0.1205], ["Mo", 0.6651, 0.1639, 0.0574], ["S", 0.3308, 0.8307, 0.9948], ["S", 0.3309, 0.8309, 0.1222], ["Mo", 0.8319, 0.4987, 0.0575], ["S", 0.4975, 0.1639, 0.9943], ["S", 0.4992, 0.1651, 0.1214], ["Mo", 0.9982, 0.8306, 0.0586], ["S", 0.6647, 0.4976, 0.9943], ["S", 0.6652, 0.4964, 0.1217], ["Mo", 0.9993, 0.3308, 0.0575], ["S", 0.665, 0.9963, 0.9945], ["S", 0.6656, 0.998, 0.1217], ["Zr", 0.127, 0.7489, 0.8056], ["Zr", 0.0545, 0.0282, 0.6141], ["Zr", 0.3143, 0.32, 0.6796], ["O", 0.6148, 0.1992, 0.3452], ["Zr", 0.4928, 0.7997, 0.809], ["Ga", 0.4631, 0.9449, 0.2811], ["O", 0.416, 0.0821, 0.4881], ["O", 0.7516, 0.9481, 0.3478], ["O", 0.8997, 0.8674, 0.5653], ["O", 0.1439, 0.3698, 0.733], ["O", 0.3094, 0.4988, 0.2805], ["O", 0.5307, 0.6939, 0.3343], ["O", 0.8666, 0.4975, 0.4177], ["O", 0.923, 0.0233, 0.6734], ["O", 0.2523, 0.3014, 0.4705], ["O", 0.1282, 0.9525, 0.4569], ["Zr", 0.9231, 0.686, 0.5761], ["O", 0.7969, 0.2154, 0.6565], ["O", 0.4191, 0.3042, 0.6194], ["Zr", 0.5231, 0.0922, 0.4178], ["O", 0.7584, 0.6229, 0.5205], ["O", 0.5619, 0.6494, 0.4638], ["O", 0.1313, 0.7613, 0.5695], ["Zr", 0.4507, 0.4386, 0.4466], ["Zr", 0.7356, 0.4346, 0.3485], ["O", 0.6577, 0.024, 0.2621], ["O", 0.7596, 0.746, 0.6974], ["O", 0.8841, 0.3801, 0.3302], ["Zr", 0.8577, 0.9254, 0.7504], ["O", 0.4361, 0.6718, 0.7393], ["O", 0.2076, 0.0744, 0.6753], ["O", 0.2295, 0.9475, 0.8295], ["O", 0.7659, 0.5205, 0.7631], ["O", 0.3323, 0.054, 0.3734], ["Ga", 0.8613, 0.7284, 0.2963], ["O", 0.1247, 0.2383, 0.6278], ["Ga", 0.9771, 0.41, 0.4006], ["O", 0.5629, 0.7123, 0.5918], ["Zr", 0.2451, 0.8996, 0.5111], ["Zr", 0.7292, 0.4241, 0.488], ["O", 0.989, 0.855, 0.3473], ["Ga", 0.9431, 1.0, 0.3319], ["Zr", 0.7092, 0.7787, 0.5261], ["Zr", 0.7977, 0.1078, 0.483], ["O", 0.6013, 0.6445, 0.2328], ["Zr", 0.5114, 0.8759, 0.5902], ["O", 0.4261, 0.7727, 0.2577], ["O", 0.3673, 0.7916, 0.5247], ["O", 0.0579, 0.6244, 0.7318], ["O", 0.0539, 0.0863, 0.7849], ["O", 0.262, 0.6753, 0.8], ["Zr", 0.4097, 0.1799, 0.3042], ["O", 0.2467, 0.5067, 0.5378], ["O", 0.7728, 0.9033, 0.458], ["Zr", 0.1745, 0.3114, 0.3233], ["O", 0.9159, 0.2713, 0.5415], ["O", 0.6974, 0.2297, 0.463], ["O", 0.2611, 0.8957, 0.7259], ["Zr", 0.4928, 0.4986, 0.297], ["O", 0.5336, 0.9817, 0.7849], ["O", 0.5753, 0.3702, 0.2857], ["O", 0.1798, 0.7378, 0.3274], ["O", 0.0927, 0.4605, 0.4601], ["O", 0.584, 0.2169, 0.72], ["O", 0.8987, 0.5904, 0.2776], ["O", 0.0033, 0.1353, 0.4963], ["Zr", 0.6442, 0.0746, 0.7182], ["O", 0.4291, 0.0083, 0.6039], ["Zr", 0.222, 0.5808, 0.7222], ["O", 0.5953, 0.3889, 0.4134], ["O", 0.6657, 0.2908, 0.5649], ["O", 0.7937, 0.2829, 0.2411], ["O", 0.5567, 0.3226, 0.8413], ["O", 0.3444, 0.2483, 0.7557], ["O", 0.2226, 0.0373, 0.568], ["O", 0.8758, 0.2037, 0.4027], ["Zr", 0.8586, 0.3697, 0.5986], ["O", 0.8525, 0.8756, 0.2658], ["Zr", 0.8898, 0.6549, 0.7105], ["O", 0.9113, 0.5143, 0.5353], ["O", 0.0536, 0.4452, 0.6414], ["O", 0.5198, 0.4787, 0.7064], ["Zr", 0.3088, 0.6551, 0.3312], ["O", 0.3669, 0.6636, 0.4141], ["Zr", 0.5536, 0.6675, 0.6775], ["O", 0.69, 0.9703, 0.549], ["Zr", 0.214, 0.0389, 0.7628], ["O", 0.9746, 0.1703, 0.2938], ["O", 0.2962, 0.2578, 0.2756], ["O", 0.139, 0.4602, 0.3549], ["Ga", 0.1225, 0.1151, 0.4495], ["O", 0.4723, 0.9079, 0.3566], ["O", 0.1879, 0.7586, 0.4463], ["Ga", 0.2555, 0.6356, 0.476], ["O", 0.0221, 0.8227, 0.6467], ["O", 0.9952, 0.8365, 0.7613], ["Zr", 0.9778, 0.234, 0.685], ["O", 0.2888, 0.7228, 0.6445], ["Zr", 0.5895, 0.8119, 0.4086], ["O", 0.3781, 0.396, 0.3672], ["O", 0.8332, 0.1136, 0.7483], ["O", 0.0977, 0.1297, 0.3753], ["O", 0.6894, 0.8335, 0.7943], ["O", 0.9902, 0.6358, 0.8609], ["O", 0.5836, 0.8984, 0.6702], ["Zr", 0.4546, 0.2034, 0.5638], ["O", 0.589, 0.97, 0.4491], ["Zr", 0.6444, 0.8356, 0.2737], ["O", 0.517, 0.3676, 0.5098], ["Zr", 0.7965, 0.1723, 0.3201], ["O", 0.3874, 0.0401, 0.2521], ["O", 0.4801, 0.7907, 0.8887], ["Ga", 0.1025, 0.3342, 0.5087], ["O", 0.3334, 0.5144, 0.6559], ["Zr", 0.5707, 0.36, 0.7621], ["Ga", 0.2271, 0.5512, 0.6062], ["Zr", 0.1592, 0.8596, 0.3827], ["O", 0.703, 0.6051, 0.335], ["Zr", 0.2359, 0.8902, 0.6463], ["O", 0.844, 0.5427, 0.6371], ["H", 0.9958, 0.6182, 0.2863], ["H", 0.8384, 0.3839, 0.2379], ["H", 0.7524, 0.2406, 0.2064], ["H", 0.5569, 0.6298, 0.197], ["H", 0.0762, 0.1821, 0.7905], ["H", 0.8941, 0.5634, 0.8646], ["H", 0.4492, 0.7177, 0.9155], ["H", 0.4913, 0.251, 0.8654]]}, "structure_after_r2scan": {"lattice_angstrom": [[11.0, 0.0, 0.0], [-5.5, 9.526, 0.0], [0.0, 0.0, 24.458]], "sites_fractional": [["Mo", 0.0294, 0.6434, 0.0596], ["S", 0.6958, 0.3101, 0.9953], ["S", 0.6947, 0.3102, 0.1227], ["Mo", 0.1959, 0.9765, 0.0592], ["S", 0.8634, 0.6437, 0.9954], ["S", 0.8623, 0.6436, 0.1233], ["Mo", 0.0292, 0.1428, 0.0594], ["S", 0.6964, 0.8101, 0.9954], ["S", 0.6969, 0.8128, 0.1228], ["Mo", 0.1949, 0.4751, 0.0602], ["S", 0.8627, 0.1438, 0.9953], ["S", 0.8619, 0.1424, 0.1228], ["Mo", 0.3623, 0.8103, 0.0597], ["S", 0.0296, 0.4766, 0.9959], ["S", 0.0285, 0.4763, 0.1237], ["Mo", 0.3619, 0.3094, 0.0589], ["S", 0.0292, 0.9764, 0.9954], ["S", 0.0297, 0.9767, 0.1233], ["Mo", 0.5293, 0.6437, 0.0595], ["S", 0.195, 0.3097, 0.9956], ["S", 0.1957, 0.3084, 0.1236], ["Mo", 0.695, 0.977, 0.0587], ["S", 0.3598, 0.6417, 0.9969], ["S", 0.3626, 0.643, 0.1236], ["Mo", 0.5284, 0.143, 0.0591], ["S", 0.1958, 0.8096, 0.9955], ["S", 0.1959, 0.8104, 0.1236], ["Mo", 0.696, 0.4773, 0.059], ["S", 0.3621, 0.1428, 0.995], ["S", 0.3622, 0.1435, 0.1231], ["Mo", 0.863, 0.8104, 0.0594], ["S", 0.529, 0.4774, 0.9951], ["S", 0.5284, 0.475, 0.1225], ["Mo", 0.8624, 0.3101, 0.0593], ["S", 0.5278, 0.9762, 0.9951], ["S", 0.5291, 0.9772, 0.1232], ["Zr", 0.1713, 0.7638, 0.8051], ["Zr", 0.0932, 0.0367, 0.6131], ["Zr", 0.3553, 0.3283, 0.6775], ["O", 0.6541, 0.2073, 0.3452], ["Zr", 0.5339, 0.8023, 0.81], ["Ga", 0.5004, 0.9478, 0.2809], ["O", 0.4536, 0.0862, 0.4872], ["O", 0.7906, 0.9512, 0.3479], ["O", 0.9389, 0.8746, 0.5646], ["O", 0.1812, 0.3783, 0.7333], ["O", 0.3468, 0.5014, 0.2809], ["O", 0.5682, 0.6967, 0.3358], ["O", 0.9084, 0.5048, 0.4162], ["O", 0.9623, 0.0318, 0.6723], ["O", 0.2907, 0.3066, 0.4709], ["O", 0.1649, 0.9567, 0.4567], ["Zr", 0.9615, 0.6929, 0.5762], ["O", 0.8352, 0.2244, 0.6572], ["O", 0.459, 0.315, 0.6167], ["Zr", 0.5612, 0.096, 0.4174], ["O", 0.7956, 0.6287, 0.5209], ["O", 0.5989, 0.6571, 0.4649], ["O", 0.1704, 0.767, 0.5701], ["Zr", 0.4883, 0.4466, 0.4468], ["Zr", 0.7765, 0.4431, 0.3468], ["O", 0.6945, 0.0254, 0.2618], ["O", 0.8002, 0.7546, 0.697], ["O", 0.9217, 0.3834, 0.329], ["Zr", 0.8989, 0.9349, 0.7496], ["O", 0.4752, 0.6769, 0.74], ["O", 0.248, 0.0851, 0.6741], ["O", 0.2735, 0.9629, 0.8287], ["O", 0.805, 0.5295, 0.7635], ["O", 0.3702, 0.0574, 0.3727], ["Ga", 0.9064, 0.7362, 0.2923], ["O", 0.1629, 0.2471, 0.6265], ["Ga", 0.0149, 0.4139, 0.4], ["O", 0.6028, 0.7206, 0.5926], ["Zr", 0.2836, 0.9047, 0.5116], ["Zr", 0.7702, 0.4334, 0.4869], ["O", 0.0284, 0.8615, 0.3447], ["Ga", 0.9807, 0.0044, 0.3328], ["Zr", 0.748, 0.7857, 0.5266], ["Zr", 0.835, 0.1144, 0.4833], ["O", 0.6164, 0.6459, 0.2304], ["Zr", 0.5498, 0.8827, 0.5908], ["O", 0.4617, 0.7747, 0.2589], ["O", 0.4054, 0.7972, 0.5248], ["O", 0.0988, 0.6355, 0.732], ["O", 0.0952, 0.0988, 0.7831], ["O", 0.3028, 0.6862, 0.8002], ["Zr", 0.4472, 0.1835, 0.3034], ["O", 0.2832, 0.5125, 0.5383], ["O", 0.8113, 0.9093, 0.458], ["Zr", 0.2121, 0.3142, 0.3232], ["O", 0.9521, 0.2787, 0.5409], ["O", 0.7343, 0.237, 0.462], ["O", 0.302, 0.9063, 0.7258], ["Zr", 0.5309, 0.5022, 0.2972], ["O", 0.5763, 0.9865, 0.7866], ["O", 0.6129, 0.3738, 0.285], ["O", 0.2195, 0.7431, 0.3287], ["O", 0.1309, 0.4647, 0.4595], ["O", 0.6206, 0.223, 0.7203], ["O", 0.9418, 0.5952, 0.2768], ["O", 0.0399, 0.1405, 0.4972], ["Zr", 0.6817, 0.0806, 0.7194], ["O", 0.466, 0.0142, 0.6031], ["Zr", 0.2616, 0.5889, 0.7228], ["O", 0.6424, 0.412, 0.412], ["O", 0.7038, 0.2983, 0.5643], ["O", 0.8397, 0.2822, 0.2384], ["O", 0.5909, 0.3195, 0.8403], ["O", 0.3845, 0.2605, 0.7542], ["O", 0.2609, 0.0442, 0.5672], ["O", 0.912, 0.2078, 0.402], ["Zr", 0.8952, 0.3774, 0.5991], ["O", 0.8858, 0.8768, 0.2628], ["Zr", 0.9296, 0.6635, 0.7108], ["O", 0.9505, 0.5225, 0.5351], ["O", 0.0911, 0.453, 0.6414], ["O", 0.5608, 0.486, 0.7041], ["Zr", 0.3466, 0.6581, 0.3317], ["O", 0.4041, 0.669, 0.4143], ["Zr", 0.5941, 0.6752, 0.6778], ["O", 0.7272, 0.9775, 0.5487], ["Zr", 0.255, 0.0514, 0.7617], ["O", 0.0117, 0.172, 0.2944], ["O", 0.3323, 0.2598, 0.2755], ["O", 0.1764, 0.4636, 0.3546], ["Ga", 0.1603, 0.1205, 0.4507], ["O", 0.515, 0.9158, 0.3563], ["O", 0.2257, 0.7642, 0.4466], ["Ga", 0.2925, 0.6405, 0.4764], ["O", 0.0611, 0.8317, 0.6462], ["O", 0.037, 0.8477, 0.7608], ["Zr", 0.0167, 0.2422, 0.6848], ["O", 0.328, 0.7313, 0.6448], ["Zr", 0.6281, 0.8179, 0.4093], ["O", 0.4155, 0.3982, 0.367], ["O", 0.8724, 0.1207, 0.7478], ["O", 0.1353, 0.1343, 0.3762], ["O", 0.7303, 0.8396, 0.7931], ["O", 0.0329, 0.6551, 0.8608], ["O", 0.6222, 0.9066, 0.6705], ["Zr", 0.4931, 0.2099, 0.5625], ["O", 0.6264, 0.9752, 0.4497], ["Zr", 0.6825, 0.8382, 0.2743], ["O", 0.5558, 0.3714, 0.5072], ["Zr", 0.8335, 0.1762, 0.3198], ["O", 0.4275, 0.0447, 0.2516], ["O", 0.5216, 0.7729, 0.8895], ["Ga", 0.1384, 0.34, 0.5098], ["O", 0.3714, 0.5231, 0.6559], ["Zr", 0.6099, 0.3678, 0.762], ["Ga", 0.2644, 0.5596, 0.6066], ["Zr", 0.1958, 0.8649, 0.3833], ["O", 0.7442, 0.6131, 0.3289], ["Zr", 0.2738, 0.8976, 0.6463], ["O", 0.8829, 0.5504, 0.6375], ["H", 0.0377, 0.6191, 0.2857], ["H", 0.8772, 0.382, 0.233], ["H", 0.795, 0.2311, 0.2054], ["H", 0.5386, 0.6282, 0.2066], ["H", 0.1175, 0.1946, 0.7894], ["H", 0.937, 0.5803, 0.8626], ["H", 0.4697, 0.695, 0.9136], ["H", 0.5307, 0.2361, 0.8607]]}, "definitions": "The barrier for holes is the channel's valence edge less the insulator's, and that for electrons is the insulator's conduction edge less the channel's. By our own rule, the glass's valence edge passes over one filled level for every 20 anions, which in oxides usually puts it 0.2 to 0.7 eV under the highest, and with nitrogen can put it further. Its conduction edge passes over up to as many empty levels that are spread over fewer than ten atoms.", "run_times": ["r²SCAN and HSE06 on the channel in our DFT code, 2 runs (3 to 12 atoms): 8 to 30 s each on 16 vCPUs (AMD EPYC, Intel Xeon).", "melt, quench and vibrations of the glass with PET-MAD, 6 runs (116 atoms): 1,118 to 2,377 s each on 4 vCPUs (AMD EPYC, Intel Xeon).", "r²SCAN relaxation of the glass in our DFT code, 6 runs (116 atoms): 289 to 874 s each on 16 vCPUs (AMD EPYC, Intel Xeon).", "levels of the glass in our DFT code, once with HSE06 and twice with dielectric-dependent PBE0, 6 runs (116 atoms): 383 to 644 s each on 16 vCPUs (AMD EPYC, Intel Xeon).", "melt and quench of the film with PET-MAD, 16 runs (128 atoms): 2,256 to 2,701 s each on 4 vCPUs (AMD EPYC).", "relaxation of the sheet on the film with PET-MAD and D3, 16 runs (164 atoms): 298 to 764 s each on 4 vCPUs (AMD EPYC).", "r²SCAN+rVV10 relaxation of the stack in our DFT code, 16 runs (164 atoms): 52 to 127 s each on 16 vCPUs (AMD EPYC)."]}